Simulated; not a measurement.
{"formula": "Ba3V4S13", "space_group": "C2/c", "property": "relaxed structure and formation energy", "method": {"name": "r²SCAN+rVV10", "program": "dft"}, "notes": ["The hull is built from a list of measured and predicted phases of these elements, in the same method. Most of those were relaxed by a learned potential and then loosely by DFT, which in a few left the potential's cell as it was.", "In our tests the cohesive energies of 22 transition metals missed by 0.4 eV per atom on average, and a compound carries its elements' errors in proportion.", "A label such as Ba1 counts that element's sites, in the structure's order.", "The formation energy is relative to bcc Ba, bcc V and orthorhombic S₈.", "Our list of phases has no other structure of this formula, so none was compared.", "The gap in r²SCAN+rVV10 is typically 20 to 30% too narrow, by our tests."], "structure": {"cell": {"a": 18.999, "b": 10.754, "c": 11.48, "beta": 115.98}, "sites": [["Ba", "4e", 0, 0.0635, 0.25], ["Ba", "8f", 0.2214, 0.121, 0.6997], ["V", "8f", 0.0922, 0.1886, 0.0247], ["V", "8f", 0.1085, 0.4955, 0.3742], ["S", "4e", 0, 0.39, 0.25], ["S", "8f", 0.0283, 0.1483, 0.5547], ["S", "8f", 0.1023, 0.3945, 0.0309], ["S", "8f", 0.1506, 0.1432, 0.2256], ["S", "8f", 0.1506, 0.0893, 0.9334], ["S", "8f", 0.1519, 0.4016, 0.767], ["S", "8f", 0.1847, 0.3519, 0.4726]], "relaxed_in": "r²SCAN+rVV10", "before_relaxation": {"source": "a calculated one from the Open Quantum Materials Database", "space_group": "C2/c", "cell": {"a": 19.349, "b": 10.687, "c": 11.778, "beta": 113.78}, "sites": [["Ba", "4e", 0, 0.0688, 0.25], ["Ba", "8f", 0.2142, 0.1304, 0.6895], ["V", "8f", 0.0948, 0.1858, 0.0186], ["V", "8f", 0.111, 0.4931, 0.366], ["S", "4e", 0, 0.4056, 0.25], ["S", "8f", 0.023, 0.1523, 0.5522], ["S", "8f", 0.1137, 0.3924, 0.023], ["S", "8f", 0.1483, 0.1407, 0.2119], ["S", "8f", 0.1488, 0.0795, 0.9247], ["S", "8f", 0.1592, 0.4138, 0.7592], ["S", "8f", 0.1761, 0.336, 0.4527]]}}, "values": {"formation_energy_eV_per_atom": -1.329, "energy_above_hull_meV_per_atom": 110, "cohesive_energy_eV_per_atom": 4.65, "band_gap_eV": 1.25, "gap_is_direct": false, "least_direct_gap_eV": 1.29, "density_g_per_cm3": 3.25, "volume_Å3_per_atom": 26.36, "magnetic_order": "none", "dimensions_of_bonding": 3, "is_polar": false, "nearest_neighbours_Å": {"V–S": 2.07, "Ba–S": 3.12}, "neighbours": {"Ba1": "9 S at 3.12 to 3.51 Å", "Ba2": "10 S at 3.20 to 3.56 Å", "V1 and V2": "4 S at 2.07 to 2.23 Å [VS₄ tetrahedron, angles 101 to 118°]", "S1 and S3": "2 V at 2.20 to 2.23 Å (119 to 123° apart) and 1 Ba at 3.43 to 3.51 Å", "S2, S4 and S5": "1 V at 2.10 to 2.13 Å and 3 Ba at 3.12 to 3.56 Å", "S6 and S7": "1 V at 2.07 to 2.08 Å and 2 Ba at 3.20 to 3.51 Å"}, "shortest_distances_of_other_pairs_Å": {"V–V": 3.85, "Ba–V": 3.89}, "lowest_mixture_of_other_formulas": [{"formula": "Ba3V2S8", "space_group": "R-3m", "share_of_atoms": 0.65, "formation_energy_eV_per_atom": -1.718, "structure_is_from": "OQMD"}, {"formula": "VS4", "space_group": "C2/c", "share_of_atoms": 0.188, "formation_energy_eV_per_atom": -0.661, "structure_is_from": "the Materials Project"}, {"formula": "V5S8", "space_group": "C2/m", "share_of_atoms": 0.163, "formation_energy_eV_per_atom": -1.218, "structure_is_from": "the Materials Project"}], "energy_above_that_mixture_meV_per_atom": 110}, "notes_on_the_results": {"notes": ["DFT reaches this structure both by itself and after a learned potential has taken the relaxation's first steps. No distortion of lower symmetry was looked for, except any that an order of spins or orbitals brings, so the crystal may be unstable against one.", "Through its 9 S, Ba1 shares faces with 2 Ba, edges with 4 Ba and 4 V, and corners with 2 Ba and 2 V. Through its 10 S, Ba2 shares a face with 1 Ba, edges with 4 Ba and 3 V, and corners with 3 Ba and 5 V. Through its 4 S, V1 shares edges with 4 Ba, and corners with 2 Ba and 1 V (V–S–V 123°). Through its 4 S, V2 shares an edge with 1 Ba, and corners with 4 Ba and 2 V (V–S–V 119 to 123°).", "No moments survive from a start with parallel spins.", "The band gap is indirect, from Γ to the zone-boundary point k = (1, 0, 0). The least direct gap lies at Γ. Here k is in the reciprocal axes of the conventional cell."], "on_the_method": {"known_error": "On compounds with a large volume per atom in our tests, it missed measured formation enthalpies by 0.06 eV per atom and volumes by 1.7% on average. Its competing phases and elements may have used any of our builds. Put on one zero, their energies agreed within 0.13 meV per atom in nine of ten, but about one magnetic run in fifty ended in another state."}}, "run_times": {"relaxation_and_ground_state": ["The learned potential PET-OMat, first guess at the structure, which DFT may not use (40 atoms): 10 s on 4 vCPUs (AMD EPYC).", "r²SCAN+rVV10 single point, 3 runs (40 atoms): from 17 s (48 k-points) to 42 s (12 k-points, spin-polarised) on 16 vCPUs (Intel Xeon), summing to 78 s.", "r²SCAN+rVV10 relaxation, 2 runs (40 atoms): 17 s (9 k-points, 6 steps) and 39 s (12 k-points, 8 steps) on 16 vCPUs (Intel Xeon).", "r²SCAN+rVV10 single point with band energies, 2 runs (40 atoms, 12 k-points): 21 s (bands at 10 k-points) and 36 s (bands at 32 k-points) on 16 vCPUs (Intel Xeon).", "Together these used 52 vCPU-minutes."]}}